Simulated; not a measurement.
{"formula": "Ba3CaH7", "space_group": "Cmcm", "property": "band gap", "method": {"name": "HSE06, without phonons or spin–orbit coupling", "program": "dft", "known_error": "In our tests HSE06 closed several narrow gaps, of up to 0.3 eV, and an optical one of 0.75 eV. A zero can also be false where the real crystal has a lower symmetry."}, "values": {"band_gap_eV": 0.0}, "structure": {"cell": {"a": 8.489, "b": 12.297, "c": 8.626}, "sites": [["Ba", "4a", 0, 0, 0], ["Ba", "8g", 0.2338, 0.2661, 0.25], ["Ca", "4b", 0, 0.5, 0], ["H", "4c", 0, 0.129, 0.25], ["H", "4c", 0, 0.4253, 0.25], ["H", "4c", 0, 0.8723, 0.25], ["H", "16h", 0.2091, 0.3807, 0.5229]], "relaxed_in": "r²SCAN", "starting_structure": "a calculated one from the Alexandria database"}, "ground_state": {"method": "r²SCAN", "program": "dft", "energy_above_hull_meV_per_atom": 53, "band_gap_eV": 0.0, "magnetic_order": "none"}, "notes_on_the_results": {"notes": ["The remaining notes are on the crystal's structure and ground state.", "The ground state's Fermi level lies about 0.8 eV above a gap of about 1.9 eV, with 2 electrons between them for every 22 atoms."]}, "run_times": {"this_property": ["HSE06 single point with band energies (22 atoms, 48 k-points, bands at 8 k-points): 50 s on 32 vCPUs (Intel Xeon)."]}}